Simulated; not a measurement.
{"formula": "La2FeCo", "space_group": "R3m", "property": "magnetocrystalline anisotropy and orbital moments", "method": {"name": "r²SCAN with spin–orbit coupling, in the projected form, by second variation, summed by tetrahedra", "program": "dft", "known_error": "On 20 ferromagnetic metals in our tests, given their measured structures and orders, it had the measured easy direction for 16 and the anisotropy constant within a factor of two for 10, but another order can reverse its sign. r²SCAN has no unique form for spins that can tilt. On 60 random magnets with small cells, in the DFT code but with smearing, older PAW data and coarser k-meshes, the spin–orbit part in its multicollinear form, which we trust less, differed from the projected form's by a median of 21%, and had the other sign for 6. In the projected form, second variation came within 10% of self-consistent runs for 56 of the 58 of those that had both."}, "notes": ["The anisotropy is for 0 K, and includes the dipolar energy. We haven't tested the orbital moments against measurements.", "An element's sites are numbered as they come in the structure.", "The remaining notes are on the crystal's structure and ground state.", "r²SCAN puts the magnetic metals Cr, Fe and Co too low in energy beside many of their compounds, so one that has been made can seem unstable, most of all where that element is among its competing phases.", "r²SCAN+rVV10 can give a metal moments that are too large, or that the real one lacks, and can choose the wrong order."], "caution": "Some of these results are doubtful; see the notes after them.", "structure": {"cell": {"a": 4.04, "c": 21.995}, "sites": [["La", "3a", 0, 0, 0], ["La", "3a", 0, 0, 0.1761], ["Fe", "3a", 0, 0, 0.421], ["Co", "3a", 0, 0, 0.7546]], "relaxed_in": "r²SCAN+rVV10", "starting_structure": "a calculated one from the Alexandria database"}, "values": {"anisotropy_constant_MJ_per_m3": -0.081, "anisotropy_energy_meV_per_magnetic_atom": -0.026, "easy_plane_at_right_angles_to": "c", "direction_is_clear_of_the_k_point_error": false, "spin_magnetisation_T": 0.38, "orbital_moments_μB": {"spins along c": {"La1": -0.008, "La2": -0.007, "Fe": 0.036, "Co": 0.053}, "spins along a": {"La1": -0.005, "La2": -0.007, "Fe": 0.032, "Co": 0.048}}}, "ground_state": {"method": "r²SCAN+rVV10", "program": "dft", "energy_above_hull_meV_per_atom": 179, "magnetic_order": "ferromagnetic"}, "notes_on_the_results": {"notes": ["Spin–orbit coupling is added to the collinear state by second variation. In r²SCAN the spin moments within atomic spheres are La1 −0.11, La2 −0.10, Fe 2.41, Co 1.34 μB. The magnetic atoms are taken to be those of Fe and Co.", "The spins come out lying in the plane at right angles to c. Along c they cost 0.0261 meV per magnetic atom more, so K = −0.081 MJ/m³, to within about 0.042 from the k-points and how they are summed. K is too near its error, so which direction is easier isn't settled.", "In meV per magnetic atom, the energy along a less that along c is made of +0.0076 from spin–orbit coupling in second variation with smearing, +0.0014 from removing the smearing and −0.0351 from the dipolar fields between the atoms (without a sample's shape). Half the change in each element's spin–orbit energy is La −0.0527, Fe +0.0142, Co +0.0384. That splits what two elements cause together equally between them, and would add up to the first part if second order were exact.", "Orbital moments are means over a site's atoms, projected on orthogonalised (Löwdin) atomic orbitals, in second variation, and positive where parallel to the atom's spin.", "The anisotropy field 2|K|/M would be 0.54 T, but no field, magnetic hardness or energy product is given as a value, since K's sign isn't settled.", "The elements' parts nearly cancel, so second variation may be far off a self-consistent result.", "The dipolar part is summed over the spin density of the run without spin–orbit coupling. It leaves out each atom's field on itself, taking an atom to be all the points that lie nearest to it. With touching spheres as the atoms, it would be −0.0381 meV per magnetic atom, in place of −0.0351.", "In its projected form, r²SCAN sees the spin density only along the direction that is being tested, so a tilt of the spins away from that direction has no exchange field.", "By the DFT code's own check, second variation's spin–orbit part may be off even in sign, through terms of higher order in the coupling or too coarse a k-mesh.", "The finest k-mesh has 3,200 points. The directions' energies are summed on it by tetrahedra, which have no smearing but converge more slowly with the k-mesh. The density, the spin and orbital moments and the elements' shares have a Gaussian smearing of 0.1 eV. The PAW data and the cutoff, of 561 eV, are the defaults of the DFT code."]}, "run_times": {"this_property": ["r²SCAN single point (4 atoms, 400 k-points, spin-polarised): 38 s on 4 vCPUs (Intel Xeon).", "NumPy and SciPy, dipolar sum over the spin density: 2 s on 4 vCPUs (Intel Xeon).", "r²SCAN single point with force-theorem magnetic anisotropy, continued from the converged state (4 atoms, 400 k-points, 3,200-point k-mesh for the non-self-consistent bands, spin-polarised): 3.1 min on 4 vCPUs (Intel Xeon).", "Together these used 15 vCPU-minutes."]}}